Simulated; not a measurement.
{"formula": "BaSnTe2F", "space_group": "P4/nmm", "property": "orbital make-up of the electronic states", "method": {"name": "r²SCAN+rVV10, with Löwdin's projections of the states", "program": "our DFT code", "known_error": "In our tests on 61 crystals, our DFT code and VASP agreed within 0.05 eV on a centre and 1 point on a share nine times in ten, but another choice of orbitals often changes a share by 10 to 60% of itself, and typically moves a centre by 0.1 eV, or by 0.3 for an early metal's d and 0.7 for a metal's p."}, "notes": ["Our DFT code projects the states on free atoms' orbitals, made orthogonal by Löwdin's method, and our own script averages over energy, so counts and shares are approximate.", "A shell's centre is the mean energy of the middle 80% of its filled states, over all its element's atoms, and its marks are the means around their 10% and 90% points. Its count includes its share of the bonds, so a formally empty shell has one too.", "Energies are from the Fermi level, and states are counted down to −12 eV, or −17 for Ba 5p, Sn 5s and Te 5s. A shell may have gaps between its marks, so its centre is a mean and needn't be a level. Weight in a distant band can pull a mark far out, and the centre too.", "Densities of states are of both spins, and are converged to about 5%, except beside narrow peaks and in dips. Those at the Fermi level are averaged over about 0.1 eV, so beside a steep edge they take in its tail.", "The rest of the states lies in shells that aren't named, such as most elements' outer s, or in no orbital, as between the atoms. Most metals' empty p shells aren't projected on, so their neighbours' counts and shares take in part of that weight.", "The empty d shell of Ba is projected on for the shares, and not for the counts.", "The d shell of Ba is wide enough to take in part of the neighbours' states, so its weight at the Fermi level can be too high.", "These states are calculated without spin–orbit coupling, which would split Ba 5p, Sn 5p and Te 5p."], "caution": "Some of these results are doubtful; see the notes after them.", "structure": {"origin_choice": 2, "cell": {"a": 4.456, "c": 14.656}, "sites": [["Ba", "2c", 0.25, 0.25, 0.0993], ["Sn", "2c", 0.25, 0.25, 0.6012], ["Te", "2c", 0.25, 0.25, 0.3884], ["Te", "2c", 0.25, 0.25, 0.7926], ["F", "2a", 0.75, 0.25, 0]], "relaxed_in": "r²SCAN+rVV10", "starting_structure": "a calculated one from the Alexandria database"}, "values": {"filled_shells": {"Ba 5p": {"electrons_per_atom": 6.0, "centre_eV": -12.36, "lower_mark_eV": -12.6, "upper_mark_eV": -11.3}, "Sn 5s": {"electrons_per_atom": 1.7, "centre_eV": -6.72, "lower_mark_eV": -10.7, "upper_mark_eV": -1.5}, "Sn 5p": {"electrons_per_atom": 2.0, "centre_eV": -3.83, "lower_mark_eV": -10.7, "upper_mark_eV": -1.4}, "Te 5s": {"electrons_per_atom": 1.8, "centre_eV": -10.6, "lower_mark_eV": -12.0, "upper_mark_eV": -7.5}, "Te 5p": {"electrons_per_atom": 4.5, "centre_eV": -1.86, "lower_mark_eV": -4.7, "upper_mark_eV": -0.4}, "F 2p": {"electrons_per_atom": 5.7, "centre_eV": -4.88, "lower_mark_eV": -5.1, "upper_mark_eV": -4.5}}, "states_at_the_fermi_level_per_eV_per_atom": 0.41, "mean_states_per_eV_per_atom_in_ranges_from_the_fermi_level": {"−1.5 to 0 eV": 0.64, "−0.3 to 0 eV": 0.51, "0 to 0.3 eV": 0.31, "0 to 1.5 eV": 0.17}, "shares_at_the_fermi_level_percent": {"Te 5p": 68, "Sn 5s": 16, "Sn 5p": 8, "Ba 5d": 4, "Te 5s": 1, "F 2p": 1, "the rest": 3}, "states_at_the_fermi_level_per_eV_per_atom_of_its_element": {"Ba 5d": 0.084, "Sn 5s": 0.33, "Sn 5p": 0.16, "Te 5s": 0.008, "Te 5p": 0.69, "F 2p": 0.011}}, "ground_state": {"method": "r²SCAN+rVV10", "program": "our DFT code", "energy_above_hull_meV_per_atom": 55, "magnetic_order": "none"}, "notes_on_the_results": {"notes": ["What a shell has below the lowest energy that is counted, as in the 2s bands of N, O and F, is left out, so its count can be short. That limit may run through a band here, so the marks and centres of Sn 5p may depend on it.", "Within 1.5 eV of the Fermi level the density of states, per eV and atom and averaged over about 0.1 eV, is highest (0.82) at the lower end of that range. Unaveraged, it is under 0.002, as in a gap or a very light band, from about +0.99 to +1.24 eV."]}, "run_times": {"this_property": ["Our DFT code, r²SCAN+rVV10 single point with density of states, 2 runs (10 atoms, 192 k-points, 1,125-point k-mesh for the density of states): 17 to 20 s each on 16 vCPUs (AMD EPYC).", "Of these, the runs added for the analysis of the shells (methods run: r²SCAN+rVV10) used 5.3 vCPU-minutes.", "Of these, the runs added for the analysis of the Fermi level (methods run: r²SCAN+rVV10) used 4.5 vCPU-minutes.", "A calculation may also rest on runs that weren't added for it."]}}